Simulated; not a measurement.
{"formula": "Ti6CrSn2", "space_group": "P-62m", "property": "altermagnetism and spin splitting", "method": {"name": "r²SCAN", "program": "dft", "known_error": "Its classing of a given order agreed with a second analysis for all 137 antiferromagnets in our tests, so it is as sure as the calculated order and structure."}, "notes": ["The values leave out spin–orbit coupling.", "The remaining notes are on the crystal's structure and ground state.", "r²SCAN puts the magnetic metals Cr, Fe and Co too low in energy beside many of their compounds, so one that has been made can seem unstable, most of all where that element is among its competing phases.", "A non-collinear magnetic order, of which none was calculated, may be lower.", "r²SCAN can give a metal moments that are too large, or that the real one lacks, and can choose the wrong order."], "caution": "The crystal's structure or ground state is in some doubt; see the notes after the results.", "values": {"is_altermagnet": false, "largest_spin_moment_within_a_sphere_μB": 2.07}, "structure": {"cell": {"a": 7.643, "c": 3.206}, "sites": [["Ti", "3f", 0.3643, 0, 0], ["Ti", "3g", 0.7476, 0, 0.5], ["Cr", "1a", 0, 0, 0], ["Sn", "2d", "1/3", "2/3", 0.5]], "relaxed_in": "r²SCAN", "starting_structure": "a calculated one from the Alexandria database"}, "ground_state": {"method": "r²SCAN", "program": "dft", "energy_above_hull_meV_per_atom": 86, "magnetic_order": "antiferromagnetic"}, "notes_on_the_results": {"notes": ["In the calculated order, spins are opposed in all of the Cr–Cr pairs at 3.21 Å. The real crystal's pattern can be another.", "It isn't an altermagnet, since a translation takes one spin's atoms to the other's, which makes the two spins' bands the same at every k-point. None of the orders that were searched is one.", "The remaining notes are on the crystal's structure and ground state.", "In its magnetic order, a distortion strains the crystal by up to 0.3% and shifts atoms by up to 0.03 Å, which is averaged out in the structure that is given."]}}